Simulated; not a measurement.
{"material": "amorphous ErScO₃ on GaN", "family": "amorphous insulators on GaN and silicon carbide", "design": {"channel": "GaN", "host": "Sc", "guest": "Er", "share": 0.5, "nitrogen": 0}, "what": "one periodic stack of amorphous ErScO₃ and GaN(0001), with two interfaces", "formula": "Er21Ga120Sc21H18N120O72", "method": "Quenched from the melt with the learned potential PET-MAD, and partly relaxed in r²SCAN (our DFT code) with the channel's inner planes held. The barriers use this stack's line-up, HSE06 edges for the channel, and dielectric-dependent PBE0 edges for the vibrating glass. The channel is two mirrored halves, whose backs are capped with hydrogen and face each other across a gap.", "check_against_measurements": {"summary": "Barriers for holes were compared with 18 photoemission values from three groups, mostly of simple oxides on GaN. A change of insulator within one group's values was 0.63 eV off, against 1.03 eV for predicting no change, but among the metal oxides alone it was hardly better than predicting no change. Barriers for electrons failed the same check (1.6 eV off, no better than no change), and oxynitrides, the interface's own dipole and the other properties are unchecked.", "properties": {"barrier for holes": {"bar": "missed, with an error in a change of 0.63 eV, where 0.5 was allowed and predicting no change gives 1.03", "least_change_taken_as_resolved": "0.65 eV"}}, "failed": {"barrier for electrons": "an error in a change of 1.63 eV, against a bar of 0.50 and 1.60 for predicting no change"}}, "known_limit": "Against 12 measured cases on GaN and SiC, ten of this method's conduction edges were within about 0.8 eV, as often high as low. MgO's was about 3 eV too low, and that of an oxide of Al and Ti 1.5 eV too high. So a change in the barrier for electrons between insulators was no better than predicting none. Where our DFT code holds a lanthanide's 4f shell in the core, it uses pslibrary's PAW files with an added f projector. That projector was set by agreement with VASP, so a repeat in VASP isn't wholly independent.", "caveats": ["The learned potential treated Er as Y. DFT has Er with its 4f shell in the core, so the edges leave out any 4f levels.", "By our own rule, a cell is partly crystallised if its cations' strongest Bragg peak is over half a perfect crystal's. Glassy ones have 0.15 to 0.4 of it, and some lie between.", "The hybrid's gaps of these glasses can miss those of real films by about 2 eV either way. Silica's is 9.9 eV against a measured 8.9 (Afanas'ev and Stesmans, 2000), and MgO's barriers on GaN are 2.3 eV for holes and 0.1 for electrons, against a measured 1.2 and 2.8 (Supardan and colleagues, 2019)."], "quench_ps": 13.8, "partly_crystallised": false, "strongest_bragg_peak_of_the_cations": 0.405, "barriers_ev": {"electrons": 1.556, "holes": 0.959}, "r2scan_gap_at_one_k_point_ev": 2.414, "largest_force_left_ev_angstrom": 0.119, "structure_from_learned_potential": {"lattice_angstrom": [[9.567, 5.524, 0.0], [-9.567, 5.524, 0.0], [0.0, 0.0, 45.494]], "sites_fractional": [["Ga", 0.9983, 0.5013, 0.6176], ["Ga", 0.1643, 0.8337, 0.6145], ["Ga", 0.9935, 0.9995, 0.6162], ["Ga", 0.1649, 0.3356, 0.618], ["Ga", 0.331, 0.6677, 0.6184], ["Ga", 0.3304, 0.1673, 0.6153], ["Ga", 0.4968, 0.5009, 0.6175], ["Ga", 0.6635, 0.8347, 0.618], ["Ga", 0.4976, 1.0, 0.6179], ["Ga", 0.6621, 0.3317, 0.6164], ["Ga", 0.8304, 0.6669, 0.6165], ["Ga", 0.8299, 0.1667, 0.6183], ["N", 0.1648, 0.6656, 0.6029], ["N", 0.3334, 0.0014, 0.6022], ["N", 0.1621, 0.1676, 0.6029], ["N", 0.3315, 0.5019, 0.6032], ["N", 0.497, 0.8329, 0.6034], ["N", 0.4977, 0.3353, 0.6026], ["N", 0.6631, 0.6679, 0.6033], ["N", 0.8283, 0.0006, 0.603], ["N", 0.6646, 0.1664, 0.6032], ["N", 0.8307, 0.4988, 0.603], ["N", 0.9958, 0.8336, 0.6021], ["N", 0.9964, 0.3333, 0.6037], ["Ga", 0.1667, 0.6658, 0.5598], ["Ga", 0.3343, 0.0004, 0.5594], ["Ga", 0.1659, 0.1671, 0.5598], ["Ga", 0.3332, 0.5004, 0.5602], ["Ga", 0.4996, 0.8331, 0.5603], ["Ga", 0.5001, 0.3341, 0.5596], ["Ga", 0.666, 0.667, 0.5601], ["Ga", 0.8323, 0.0001, 0.5599], ["Ga", 0.6666, 0.1663, 0.5601], ["Ga", 0.8333, 0.4998, 0.5599], ["Ga", 0.9991, 0.8333, 0.5594], ["Ga", 0.9994, 0.3331, 0.5604], ["N", 0.0, 0.5, 0.5456], ["N", 0.1667, 0.8333, 0.5456], ["N", 0.0, 0.0, 0.5456], ["N", 0.1667, 0.3333, 0.5456], ["N", 0.3333, 0.6667, 0.5456], ["N", 0.3333, 0.1667, 0.5456], ["N", 0.5, 0.5, 0.5456], ["N", 0.6667, 0.8333, 0.5456], ["N", 0.5, 0.0, 0.5456], ["N", 0.6667, 0.3333, 0.5456], ["N", 0.8333, 0.6667, 0.5456], ["N", 0.8333, 0.1667, 0.5456], ["Ga", 0.0, 0.5, 0.5025], ["Ga", 0.1667, 0.8333, 0.5025], ["Ga", 0.0, 0.0, 0.5025], ["Ga", 0.1667, 0.3333, 0.5025], ["Ga", 0.3333, 0.6667, 0.5025], ["Ga", 0.3333, 0.1667, 0.5025], ["Ga", 0.5, 0.5, 0.5025], ["Ga", 0.6667, 0.8333, 0.5025], ["Ga", 0.5, 0.0, 0.5025], ["Ga", 0.6667, 0.3333, 0.5025], ["Ga", 0.8333, 0.6667, 0.5025], ["Ga", 0.8333, 0.1667, 0.5025], ["N", 0.1667, 0.6667, 0.4885], ["N", 0.3333, 1.0, 0.4885], ["N", 0.1667, 0.1667, 0.4885], ["N", 0.3333, 0.5, 0.4885], ["N", 0.5, 0.8333, 0.4885], ["N", 0.5, 0.3333, 0.4885], ["N", 0.6667, 0.6667, 0.4885], ["N", 0.8333, 1.0, 0.4885], ["N", 0.6667, 0.1667, 0.4885], ["N", 0.8333, 0.5, 0.4885], ["N", 0.0, 0.8333, 0.4885], ["N", 1.0, 0.3333, 0.4885], ["Ga", 0.1667, 0.6667, 0.4455], ["Ga", 0.3333, 1.0, 0.4455], ["Ga", 0.1667, 0.1667, 0.4455], ["Ga", 0.3333, 0.5, 0.4455], ["Ga", 0.5, 0.8333, 0.4455], ["Ga", 0.5, 0.3333, 0.4455], ["Ga", 0.6667, 0.6667, 0.4455], ["Ga", 0.8333, 1.0, 0.4455], ["Ga", 0.6667, 0.1667, 0.4455], ["Ga", 0.8333, 0.5, 0.4455], ["Ga", 0.0, 0.8333, 0.4455], ["Ga", 1.0, 0.3333, 0.4455], ["N", 0.0, 0.5, 0.4314], ["N", 0.1667, 0.8333, 0.4314], ["N", 0.0, 0.0, 0.4314], ["N", 0.1667, 0.3333, 0.4314], ["N", 0.3333, 0.6667, 0.4314], ["N", 0.3333, 0.1667, 0.4314], ["N", 0.5, 0.5, 0.4314], ["N", 0.6667, 0.8333, 0.4314], ["N", 0.5, 0.0, 0.4314], ["N", 0.6667, 0.3333, 0.4314], ["N", 0.8333, 0.6667, 0.4314], ["N", 0.8333, 0.1667, 0.4314], ["Ga", 0.0, 0.5, 0.3884], ["Ga", 0.1667, 0.8333, 0.3884], ["Ga", 0.0, 0.0, 0.3884], ["Ga", 0.1667, 0.3333, 0.3884], ["Ga", 0.3333, 0.6667, 0.3884], ["Ga", 0.3333, 0.1667, 0.3884], ["Ga", 0.5, 0.5, 0.3884], ["Ga", 0.6667, 0.8333, 0.3884], ["Ga", 0.5, 0.0, 0.3884], ["Ga", 0.6667, 0.3333, 0.3884], ["Ga", 0.8333, 0.6667, 0.3884], ["Ga", 0.8333, 0.1667, 0.3884], ["N", 0.1667, 0.6667, 0.3743], ["N", 0.3333, 1.0, 0.3743], ["N", 0.1667, 0.1667, 0.3743], ["N", 0.3333, 0.5, 0.3743], ["N", 0.5, 0.8333, 0.3743], ["N", 0.5, 0.3333, 0.3743], ["N", 0.6667, 0.6667, 0.3743], ["N", 0.8333, 1.0, 0.3743], ["N", 0.6667, 0.1667, 0.3743], ["N", 0.8333, 0.5, 0.3743], ["N", 0.0, 0.8333, 0.3743], ["N", 1.0, 0.3333, 0.3743], ["H", 0.3333, 1.0, 0.3519], ["H", 0.1667, 0.1667, 0.3519], ["H", 0.3333, 0.5, 0.3519], ["H", 0.5, 0.8333, 0.3519], ["H", 0.6667, 0.6667, 0.3519], ["H", 0.6667, 0.1667, 0.3519], ["H", 0.8333, 0.5, 0.3519], ["H", 0.0, 0.8333, 0.3519], ["H", 1.0, 0.3333, 0.3519], ["Ga", 0.0014, 0.5009, 0.9982], ["Ga", 0.1672, 0.834, 0.9941], ["Ga", 0.0048, 0.9992, 0.0011], ["Ga", 0.1693, 0.3315, 0.0022], ["Ga", 0.3416, 0.669, 0.9992], ["Ga", 0.3368, 0.1689, 0.9991], ["Ga", 0.501, 0.5013, 0.0003], ["Ga", 0.6738, 0.8305, 0.9971], ["Ga", 0.5018, 0.9995, 0.0071], ["Ga", 0.6683, 0.3353, 0.9993], ["Ga", 0.8387, 0.6664, 0.9979], ["Ga", 0.836, 0.1668, 0.0004], ["N", 0.1712, 0.6699, 0.0113], ["N", 0.3325, 0.9973, 0.0127], ["N", 0.171, 0.1651, 0.0149], ["N", 0.335, 0.5011, 0.0149], ["N", 0.5085, 0.835, 0.0134], ["N", 0.5025, 0.3339, 0.0141], ["N", 0.6715, 0.6659, 0.0136], ["N", 0.8346, 0.9988, 0.0136], ["N", 0.6687, 0.1682, 0.0139], ["N", 0.8358, 0.4993, 0.0133], ["N", 0.0056, 0.8325, 0.0135], ["N", 0.0009, 0.3353, 0.0143], ["Ga", 0.167, 0.6676, 0.0555], ["Ga", 0.3303, 0.999, 0.0569], ["Ga", 0.1672, 0.1663, 0.0574], ["Ga", 0.3338, 0.5002, 0.0573], ["Ga", 0.5014, 0.8315, 0.0575], ["Ga", 0.5003, 0.3336, 0.0568], ["Ga", 0.668, 0.6667, 0.0564], ["Ga", 0.8331, 0.9992, 0.0567], ["Ga", 0.6687, 0.1689, 0.0577], ["Ga", 0.8341, 0.5007, 0.0564], ["Ga", 0.0009, 0.8326, 0.0563], ["Ga", 0.0003, 0.3345, 0.057], ["N", 0.0, 0.5, 0.0712], ["N", 0.1667, 0.8333, 0.0712], ["N", 0.0, 0.0, 0.0712], ["N", 0.1667, 0.3333, 0.0712], ["N", 0.3333, 0.6667, 0.0712], ["N", 0.3333, 0.1667, 0.0712], ["N", 0.5, 0.5, 0.0712], ["N", 0.6667, 0.8333, 0.0712], ["N", 0.5, 0.0, 0.0712], ["N", 0.6667, 0.3333, 0.0712], ["N", 0.8333, 0.6667, 0.0712], ["N", 0.8333, 0.1667, 0.0712], ["Ga", 0.0, 0.5, 0.1142], ["Ga", 0.1667, 0.8333, 0.1142], ["Ga", 0.0, 0.0, 0.1142], ["Ga", 0.1667, 0.3333, 0.1142], ["Ga", 0.3333, 0.6667, 0.1142], ["Ga", 0.3333, 0.1667, 0.1142], ["Ga", 0.5, 0.5, 0.1142], ["Ga", 0.6667, 0.8333, 0.1142], ["Ga", 0.5, 0.0, 0.1142], ["Ga", 0.6667, 0.3333, 0.1142], ["Ga", 0.8333, 0.6667, 0.1142], ["Ga", 0.8333, 0.1667, 0.1142], ["N", 0.1667, 0.6667, 0.1282], ["N", 0.3333, 1.0, 0.1282], ["N", 0.1667, 0.1667, 0.1282], ["N", 0.3333, 0.5, 0.1282], ["N", 0.5, 0.8333, 0.1282], ["N", 0.5, 0.3333, 0.1282], ["N", 0.6667, 0.6667, 0.1282], ["N", 0.8333, 1.0, 0.1282], ["N", 0.6667, 0.1667, 0.1282], ["N", 0.8333, 0.5, 0.1282], ["N", 0.0, 0.8333, 0.1282], ["N", 1.0, 0.3333, 0.1282], ["Ga", 0.1667, 0.6667, 0.1713], ["Ga", 0.3333, 1.0, 0.1713], ["Ga", 0.1667, 0.1667, 0.1713], ["Ga", 0.3333, 0.5, 0.1713], ["Ga", 0.5, 0.8333, 0.1713], ["Ga", 0.5, 0.3333, 0.1713], ["Ga", 0.6667, 0.6667, 0.1713], ["Ga", 0.8333, 1.0, 0.1713], ["Ga", 0.6667, 0.1667, 0.1713], ["Ga", 0.8333, 0.5, 0.1713], ["Ga", 0.0, 0.8333, 0.1713], ["Ga", 1.0, 0.3333, 0.1713], ["N", 0.0, 0.5, 0.1853], ["N", 0.1667, 0.8333, 0.1853], ["N", 0.0, 0.0, 0.1853], ["N", 0.1667, 0.3333, 0.1853], ["N", 0.3333, 0.6667, 0.1853], ["N", 0.3333, 0.1667, 0.1853], ["N", 0.5, 0.5, 0.1853], ["N", 0.6667, 0.8333, 0.1853], ["N", 0.5, 0.0, 0.1853], ["N", 0.6667, 0.3333, 0.1853], ["N", 0.8333, 0.6667, 0.1853], ["N", 0.8333, 0.1667, 0.1853], ["Ga", 0.0, 0.5, 0.2284], ["Ga", 0.1667, 0.8333, 0.2284], ["Ga", 0.0, 0.0, 0.2284], ["Ga", 0.1667, 0.3333, 0.2284], ["Ga", 0.3333, 0.6667, 0.2284], ["Ga", 0.3333, 0.1667, 0.2284], ["Ga", 0.5, 0.5, 0.2284], ["Ga", 0.6667, 0.8333, 0.2284], ["Ga", 0.5, 0.0, 0.2284], ["Ga", 0.6667, 0.3333, 0.2284], ["Ga", 0.8333, 0.6667, 0.2284], ["Ga", 0.8333, 0.1667, 0.2284], ["N", 0.1667, 0.6667, 0.2424], ["N", 0.3333, 1.0, 0.2424], ["N", 0.1667, 0.1667, 0.2424], ["N", 0.3333, 0.5, 0.2424], ["N", 0.5, 0.8333, 0.2424], ["N", 0.5, 0.3333, 0.2424], ["N", 0.6667, 0.6667, 0.2424], ["N", 0.8333, 1.0, 0.2424], ["N", 0.6667, 0.1667, 0.2424], ["N", 0.8333, 0.5, 0.2424], ["N", 0.0, 0.8333, 0.2424], ["N", 1.0, 0.3333, 0.2424], ["H", 0.3333, 1.0, 0.2648], ["H", 0.1667, 0.1667, 0.2648], ["H", 0.3333, 0.5, 0.2648], ["H", 0.5, 0.8333, 0.2648], ["H", 0.6667, 0.6667, 0.2648], ["H", 0.6667, 0.1667, 0.2648], ["H", 0.8333, 0.5, 0.2648], ["H", 0.0, 0.8333, 0.2648], ["H", 1.0, 0.3333, 0.2648], ["O", 0.3493, 0.8243, 0.715], ["Sc", 0.5156, 0.3536, 0.9386], ["Er", 0.6875, 0.897, 0.7513], ["O", 0.9683, 0.3978, 0.8379], ["Sc", 0.8635, 0.8406, 0.9363], ["O", 0.3363, 0.4607, 0.7617], ["O", 0.6071, 0.5549, 0.905], ["Er", 0.3379, 0.0184, 0.7405], ["O", 0.9928, 0.5101, 0.659], ["O", 0.039, 0.9792, 0.8396], ["Sc", 0.2696, 0.0346, 0.9248], ["O", 0.4875, 0.494, 0.659], ["O", 0.7801, 0.043, 0.7881], ["O", 0.1695, 0.3626, 0.6579], ["Sc", 0.8521, 0.237, 0.8059], ["O", 0.8184, 0.0471, 0.8495], ["O", 0.9435, 0.6243, 0.7129], ["O", 0.6496, 0.3221, 0.6578], ["O", 0.1539, 0.3165, 0.9623], ["Er", 0.0161, 0.5866, 0.8073], ["Er", 0.6489, 0.8697, 0.8241], ["O", 0.6667, 0.8387, 0.6595], ["O", 0.3532, 0.9052, 0.776], ["O", 0.3283, 0.9417, 0.8913], ["Sc", 0.4783, 0.4128, 0.745], ["O", 0.168, 0.6424, 0.9038], ["Er", 0.821, 0.3251, 0.9291], ["O", 0.6668, 0.3329, 0.9583], ["O", 0.8987, 0.3854, 0.7781], ["Sc", 0.4734, 0.3086, 0.6822], ["O", 0.3419, 0.5237, 0.9036], ["Sc", 0.8186, 0.4928, 0.679], ["O", 0.2013, 0.3259, 0.855], ["O", 0.517, 0.7751, 0.7827], ["Er", 0.0005, 0.3371, 0.6883], ["O", 0.8379, 0.174, 0.9598], ["Er", 0.5026, 0.1273, 0.8693], ["O", 0.8579, 0.4908, 0.8969], ["O", 0.3344, 0.6756, 0.6598], ["Sc", 0.0151, 0.6717, 0.9275], ["O", 0.3221, 0.1638, 0.656], ["O", 0.4289, 0.235, 0.9032], ["O", 0.3453, 0.0999, 0.8372], ["Er", 0.153, 0.7045, 0.6898], ["O", 0.3108, 0.6302, 0.8465], ["Er", 0.1624, 0.233, 0.7463], ["O", 0.6654, 0.9986, 0.7085], ["Sc", 0.8443, 0.0085, 0.6854], ["O", 0.1683, 0.7813, 0.833], ["Sc", 0.774, 0.6298, 0.8769], ["Sc", 0.9924, 0.1623, 0.9408], ["Er", 0.3342, 0.6623, 0.7488], ["O", 0.9296, 0.766, 0.9019], ["O", 0.4567, 0.4404, 0.8207], ["O", 0.1501, 0.9129, 0.7118], ["Sc", 0.7115, 0.0029, 0.8884], ["O", 0.8086, 0.8462, 0.7156], ["O", 0.3738, 0.6709, 0.9596], ["Er", 0.1317, 0.4687, 0.8723], ["O", 0.0214, 0.3086, 0.9086], ["O", 0.8119, 0.646, 0.6566], ["Er", 0.8056, 0.4535, 0.7462], ["O", 0.0018, 0.5058, 0.9563], ["O", 0.6771, 0.2289, 0.8236], ["O", 0.5954, 0.3638, 0.8577], ["O", 0.8712, 0.0091, 0.9095], ["O", 0.5123, 0.9984, 0.6583], ["Er", 0.0305, 0.1192, 0.8716], ["Er", 0.6685, 0.6684, 0.6863], ["O", 0.0787, 0.2481, 0.7911], ["Sc", 0.3261, 0.5002, 0.6838], ["O", 0.3721, 0.2214, 0.7629], ["O", 0.1609, 0.8424, 0.6546], ["O", 0.1711, 0.8476, 0.9528], ["Sc", 0.4943, 0.8401, 0.6843], ["O", 0.7047, 0.1826, 0.8915], ["Er", 0.4915, 0.2663, 0.8076], ["O", 0.9123, 0.6472, 0.7748], ["Er", 0.9757, 0.0199, 0.7989], ["O", 0.2152, 0.6114, 0.7902], ["Er", 0.7218, 0.6181, 0.8053], ["O", 0.4909, 0.4954, 0.9601], ["O", 0.3573, 0.1744, 0.9591], ["Er", 0.4279, 0.4121, 0.872], ["O", 0.9858, 0.9942, 0.6574], ["Sc", 0.3384, 0.8039, 0.8124], ["O", 0.873, 0.6829, 0.9581], ["O", 0.8296, 0.1632, 0.6598], ["Er", 0.2662, 0.4468, 0.8092], ["Er", 0.9583, 0.8109, 0.7416], ["O", 0.6405, 0.4762, 0.7104], ["O", 0.5475, 0.8214, 0.9013], ["Sc", 0.3674, 0.7739, 0.8815], ["Sc", 0.6473, 0.1569, 0.6861], ["O", 0.8442, 0.5721, 0.8375], ["O", 0.0905, 0.0166, 0.7612], ["O", 0.4923, 0.6723, 0.7114], ["O", 0.6949, 0.7162, 0.8454], ["Sc", 0.1793, 0.9407, 0.857], ["O", 0.6849, 0.8047, 0.9569], ["O", 0.0029, 0.0019, 0.9605], ["O", 0.494, 0.1682, 0.7081], ["O", 0.81, 0.3331, 0.706], ["Sc", 0.1559, 0.9994, 0.6734], ["Sc", 0.7856, 0.3813, 0.8568], ["O", 0.993, 0.1601, 0.7121], ["O", 0.8006, 0.8158, 0.7799], ["O", 0.6313, 0.439, 0.7739], ["O", 0.1476, 0.0476, 0.8961], ["Sc", 0.5192, 0.6565, 0.9304], ["Er", 0.1956, 0.5046, 0.9385], ["O", 0.498, 0.9146, 0.8472], ["O", 0.339, 0.3388, 0.7089], ["O", 0.1808, 0.518, 0.711]]}, "structure_after_r2scan": {"lattice_angstrom": [[9.567, 5.524, 0.0], [-9.567, 5.524, 0.0], [0.0, 0.0, 45.494]], "sites_fractional": [["Ga", 0.9995, 0.5011, 0.6183], ["Ga", 0.1656, 0.8325, 0.6153], ["Ga", 0.9952, 0.9988, 0.6168], ["Ga", 0.1655, 0.335, 0.6181], ["Ga", 0.3323, 0.6674, 0.6188], ["Ga", 0.3313, 0.1664, 0.6158], ["Ga", 0.4982, 0.5003, 0.6177], ["Ga", 0.6647, 0.8339, 0.6186], ["Ga", 0.4993, 0.9994, 0.6185], ["Ga", 0.6636, 0.331, 0.6171], ["Ga", 0.8311, 0.666, 0.6172], ["Ga", 0.8314, 0.1664, 0.6189], ["N", 0.1659, 0.6649, 0.6033], ["N", 0.3344, 0.0004, 0.6027], ["N", 0.1633, 0.167, 0.6032], ["N", 0.3327, 0.5014, 0.6035], ["N", 0.4985, 0.8327, 0.6037], ["N", 0.4989, 0.3344, 0.6031], ["N", 0.6644, 0.6674, 0.6035], ["N", 0.8299, 0.0002, 0.6036], ["N", 0.6659, 0.166, 0.6036], ["N", 0.8319, 0.4985, 0.6034], ["N", 0.9972, 0.8327, 0.6027], ["N", 0.9973, 0.3333, 0.604], ["Ga", 0.1668, 0.6658, 0.5601], ["Ga", 0.3343, 0.0002, 0.5598], ["Ga", 0.166, 0.1671, 0.56], ["Ga", 0.3333, 0.5005, 0.5604], ["Ga", 0.4998, 0.8331, 0.5605], ["Ga", 0.5002, 0.334, 0.5599], ["Ga", 0.6662, 0.6671, 0.5603], ["Ga", 0.8324, 0.0001, 0.5603], ["Ga", 0.6667, 0.1663, 0.5603], ["Ga", 0.8335, 0.4998, 0.5602], ["Ga", 0.9993, 0.8332, 0.5597], ["Ga", 0.9994, 0.3332, 0.5606], ["N", 0.0, 0.5, 0.5456], ["N", 0.1667, 0.8333, 0.5456], ["N", 0.0, 0.0, 0.5456], ["N", 0.1667, 0.3333, 0.5456], ["N", 0.3333, 0.6667, 0.5456], ["N", 0.3333, 0.1667, 0.5456], ["N", 0.5, 0.5, 0.5456], ["N", 0.6667, 0.8333, 0.5456], ["N", 0.5, 0.0, 0.5456], ["N", 0.6667, 0.3333, 0.5456], ["N", 0.8333, 0.6667, 0.5456], ["N", 0.8333, 0.1667, 0.5456], ["Ga", 0.0, 0.5, 0.5025], ["Ga", 0.1667, 0.8333, 0.5025], ["Ga", 0.0, 0.0, 0.5025], ["Ga", 0.1667, 0.3333, 0.5025], ["Ga", 0.3333, 0.6667, 0.5025], ["Ga", 0.3333, 0.1667, 0.5025], ["Ga", 0.5, 0.5, 0.5025], ["Ga", 0.6667, 0.8333, 0.5025], ["Ga", 0.5, 0.0, 0.5025], ["Ga", 0.6667, 0.3333, 0.5025], ["Ga", 0.8333, 0.6667, 0.5025], ["Ga", 0.8333, 0.1667, 0.5025], ["N", 0.1667, 0.6667, 0.4885], ["N", 0.3333, 1.0, 0.4885], ["N", 0.1667, 0.1667, 0.4885], ["N", 0.3333, 0.5, 0.4885], ["N", 0.5, 0.8333, 0.4885], ["N", 0.5, 0.3333, 0.4885], ["N", 0.6667, 0.6667, 0.4885], ["N", 0.8333, 1.0, 0.4885], ["N", 0.6667, 0.1667, 0.4885], ["N", 0.8333, 0.5, 0.4885], ["N", 0.0, 0.8333, 0.4885], ["N", 1.0, 0.3333, 0.4885], ["Ga", 0.1667, 0.6667, 0.4455], ["Ga", 0.3333, 1.0, 0.4455], ["Ga", 0.1667, 0.1667, 0.4455], ["Ga", 0.3333, 0.5, 0.4455], ["Ga", 0.5, 0.8333, 0.4455], ["Ga", 0.5, 0.3333, 0.4455], ["Ga", 0.6667, 0.6667, 0.4455], ["Ga", 0.8333, 1.0, 0.4455], ["Ga", 0.6667, 0.1667, 0.4455], ["Ga", 0.8333, 0.5, 0.4455], ["Ga", 0.0, 0.8333, 0.4455], ["Ga", 1.0, 0.3333, 0.4455], ["N", 0.0, 0.5, 0.4314], ["N", 0.1667, 0.8333, 0.4314], ["N", 0.0, 0.0, 0.4314], ["N", 0.1667, 0.3333, 0.4314], ["N", 0.3333, 0.6667, 0.4314], ["N", 0.3333, 0.1667, 0.4314], ["N", 0.5, 0.5, 0.4314], ["N", 0.6667, 0.8333, 0.4314], ["N", 0.5, 0.0, 0.4314], ["N", 0.6667, 0.3333, 0.4314], ["N", 0.8333, 0.6667, 0.4314], ["N", 0.8333, 0.1667, 0.4314], ["Ga", 0.0, 0.5, 0.3884], ["Ga", 0.1667, 0.8333, 0.3884], ["Ga", 0.0, 0.0, 0.3884], ["Ga", 0.1667, 0.3333, 0.3884], ["Ga", 0.3333, 0.6667, 0.3884], ["Ga", 0.3333, 0.1667, 0.3884], ["Ga", 0.5, 0.5, 0.3884], ["Ga", 0.6667, 0.8333, 0.3884], ["Ga", 0.5, 0.0, 0.3884], ["Ga", 0.6667, 0.3333, 0.3884], ["Ga", 0.8333, 0.6667, 0.3884], ["Ga", 0.8333, 0.1667, 0.3884], ["N", 0.1667, 0.6667, 0.3743], ["N", 0.3333, 1.0, 0.3743], ["N", 0.1667, 0.1667, 0.3743], ["N", 0.3333, 0.5, 0.3743], ["N", 0.5, 0.8333, 0.3743], ["N", 0.5, 0.3333, 0.3743], ["N", 0.6667, 0.6667, 0.3743], ["N", 0.8333, 1.0, 0.3743], ["N", 0.6667, 0.1667, 0.3743], ["N", 0.8333, 0.5, 0.3743], ["N", 0.0, 0.8333, 0.3743], ["N", 1.0, 0.3333, 0.3743], ["H", 0.3333, 1.0, 0.3519], ["H", 0.1667, 0.1667, 0.3519], ["H", 0.3333, 0.5, 0.3519], ["H", 0.5, 0.8333, 0.3519], ["H", 0.6667, 0.6667, 0.3519], ["H", 0.6667, 0.1667, 0.3519], ["H", 0.8333, 0.5, 0.3519], ["H", 0.0, 0.8333, 0.3519], ["H", 1.0, 0.3333, 0.3519], ["Ga", 0.9986, 0.5001, 0.9977], ["Ga", 0.1651, 0.8334, 0.9934], ["Ga", 0.0031, 0.9992, 0.0003], ["Ga", 0.1677, 0.3318, 0.0014], ["Ga", 0.3388, 0.6673, 0.9987], ["Ga", 0.3352, 0.168, 0.9983], ["Ga", 0.4996, 0.5008, 1.0], ["Ga", 0.6719, 0.8297, 0.9965], ["Ga", 0.5006, 0.9993, 0.0066], ["Ga", 0.6664, 0.3348, 0.9986], ["Ga", 0.8371, 0.6668, 0.9976], ["Ga", 0.8344, 0.1666, 0.0001], ["N", 0.169, 0.6692, 0.011], ["N", 0.331, 0.9969, 0.0124], ["N", 0.1696, 0.1653, 0.0143], ["N", 0.3337, 0.5005, 0.0147], ["N", 0.5065, 0.8341, 0.013], ["N", 0.5009, 0.333, 0.0137], ["N", 0.6701, 0.6659, 0.0133], ["N", 0.8331, 0.9984, 0.0133], ["N", 0.6674, 0.1683, 0.0137], ["N", 0.8338, 0.4992, 0.013], ["N", 0.0044, 0.833, 0.0131], ["N", 0.9995, 0.3353, 0.0141], ["Ga", 0.1666, 0.6675, 0.0552], ["Ga", 0.3299, 0.999, 0.0566], ["Ga", 0.167, 0.1664, 0.0569], ["Ga", 0.3335, 0.4999, 0.0571], ["Ga", 0.5013, 0.8314, 0.0571], ["Ga", 0.5001, 0.3335, 0.0565], ["Ga", 0.6678, 0.6666, 0.0562], ["Ga", 0.833, 0.9991, 0.0564], ["Ga", 0.6685, 0.169, 0.0575], ["Ga", 0.8338, 0.5006, 0.0561], ["Ga", 0.0008, 0.8328, 0.056], ["Ga", 0.0002, 0.3346, 0.0568], ["N", 0.0, 0.5, 0.0712], ["N", 0.1667, 0.8333, 0.0712], ["N", 0.0, 0.0, 0.0712], ["N", 0.1667, 0.3333, 0.0712], ["N", 0.3333, 0.6667, 0.0712], ["N", 0.3333, 0.1667, 0.0712], ["N", 0.5, 0.5, 0.0712], ["N", 0.6667, 0.8333, 0.0712], ["N", 0.5, 0.0, 0.0712], ["N", 0.6667, 0.3333, 0.0712], ["N", 0.8333, 0.6667, 0.0712], ["N", 0.8333, 0.1667, 0.0712], ["Ga", 0.0, 0.5, 0.1142], ["Ga", 0.1667, 0.8333, 0.1142], ["Ga", 0.0, 0.0, 0.1142], ["Ga", 0.1667, 0.3333, 0.1142], ["Ga", 0.3333, 0.6667, 0.1142], ["Ga", 0.3333, 0.1667, 0.1142], ["Ga", 0.5, 0.5, 0.1142], ["Ga", 0.6667, 0.8333, 0.1142], ["Ga", 0.5, 0.0, 0.1142], ["Ga", 0.6667, 0.3333, 0.1142], ["Ga", 0.8333, 0.6667, 0.1142], ["Ga", 0.8333, 0.1667, 0.1142], ["N", 0.1667, 0.6667, 0.1282], ["N", 0.3333, 1.0, 0.1282], ["N", 0.1667, 0.1667, 0.1282], ["N", 0.3333, 0.5, 0.1282], ["N", 0.5, 0.8333, 0.1282], ["N", 0.5, 0.3333, 0.1282], ["N", 0.6667, 0.6667, 0.1282], ["N", 0.8333, 1.0, 0.1282], ["N", 0.6667, 0.1667, 0.1282], ["N", 0.8333, 0.5, 0.1282], ["N", 0.0, 0.8333, 0.1282], ["N", 1.0, 0.3333, 0.1282], ["Ga", 0.1667, 0.6667, 0.1713], ["Ga", 0.3333, 1.0, 0.1713], ["Ga", 0.1667, 0.1667, 0.1713], ["Ga", 0.3333, 0.5, 0.1713], ["Ga", 0.5, 0.8333, 0.1713], ["Ga", 0.5, 0.3333, 0.1713], ["Ga", 0.6667, 0.6667, 0.1713], ["Ga", 0.8333, 1.0, 0.1713], ["Ga", 0.6667, 0.1667, 0.1713], ["Ga", 0.8333, 0.5, 0.1713], ["Ga", 0.0, 0.8333, 0.1713], ["Ga", 1.0, 0.3333, 0.1713], ["N", 0.0, 0.5, 0.1853], ["N", 0.1667, 0.8333, 0.1853], ["N", 0.0, 0.0, 0.1853], ["N", 0.1667, 0.3333, 0.1853], ["N", 0.3333, 0.6667, 0.1853], ["N", 0.3333, 0.1667, 0.1853], ["N", 0.5, 0.5, 0.1853], ["N", 0.6667, 0.8333, 0.1853], ["N", 0.5, 0.0, 0.1853], ["N", 0.6667, 0.3333, 0.1853], ["N", 0.8333, 0.6667, 0.1853], ["N", 0.8333, 0.1667, 0.1853], ["Ga", 0.0, 0.5, 0.2284], ["Ga", 0.1667, 0.8333, 0.2284], ["Ga", 0.0, 0.0, 0.2284], ["Ga", 0.1667, 0.3333, 0.2284], ["Ga", 0.3333, 0.6667, 0.2284], ["Ga", 0.3333, 0.1667, 0.2284], ["Ga", 0.5, 0.5, 0.2284], ["Ga", 0.6667, 0.8333, 0.2284], ["Ga", 0.5, 0.0, 0.2284], ["Ga", 0.6667, 0.3333, 0.2284], ["Ga", 0.8333, 0.6667, 0.2284], ["Ga", 0.8333, 0.1667, 0.2284], ["N", 0.1667, 0.6667, 0.2424], ["N", 0.3333, 1.0, 0.2424], ["N", 0.1667, 0.1667, 0.2424], ["N", 0.3333, 0.5, 0.2424], ["N", 0.5, 0.8333, 0.2424], ["N", 0.5, 0.3333, 0.2424], ["N", 0.6667, 0.6667, 0.2424], ["N", 0.8333, 1.0, 0.2424], ["N", 0.6667, 0.1667, 0.2424], ["N", 0.8333, 0.5, 0.2424], ["N", 0.0, 0.8333, 0.2424], ["N", 1.0, 0.3333, 0.2424], ["H", 0.3333, 1.0, 0.2648], ["H", 0.1667, 0.1667, 0.2648], ["H", 0.3333, 0.5, 0.2648], ["H", 0.5, 0.8333, 0.2648], ["H", 0.6667, 0.6667, 0.2648], ["H", 0.6667, 0.1667, 0.2648], ["H", 0.8333, 0.5, 0.2648], ["H", 0.0, 0.8333, 0.2648], ["H", 1.0, 0.3333, 0.2648], ["O", 0.3489, 0.8179, 0.7166], ["Sc", 0.5103, 0.3515, 0.9378], ["Er", 0.6889, 0.8952, 0.7512], ["O", 0.9658, 0.3928, 0.8379], ["Sc", 0.8575, 0.8404, 0.9356], ["O", 0.3376, 0.4575, 0.7625], ["O", 0.5909, 0.5459, 0.904], ["Er", 0.3388, 0.0217, 0.7409], ["O", 0.9953, 0.5097, 0.6599], ["O", 0.0373, 0.9762, 0.8373], ["Sc", 0.2637, 0.0286, 0.9238], ["O", 0.4906, 0.4937, 0.6592], ["O", 0.7805, 0.0395, 0.7876], ["O", 0.1681, 0.3606, 0.6581], ["Sc", 0.8424, 0.2314, 0.807], ["O", 0.8137, 0.042, 0.8484], ["O", 0.948, 0.6242, 0.7141], ["O", 0.6528, 0.3212, 0.6585], ["O", 0.1484, 0.3194, 0.9616], ["Er", 0.0217, 0.5828, 0.8081], ["Er", 0.6514, 0.8654, 0.8227], ["O", 0.6681, 0.8358, 0.6601], ["O", 0.3727, 0.9398, 0.7785], ["O", 0.3276, 0.9416, 0.8894], ["Sc", 0.482, 0.4138, 0.7454], ["O", 0.1599, 0.6367, 0.9023], ["Er", 0.8164, 0.3209, 0.9287], ["O", 0.6623, 0.3303, 0.9576], ["O", 0.8939, 0.3838, 0.7794], ["Sc", 0.4764, 0.3075, 0.6826], ["O", 0.3284, 0.5124, 0.9035], ["Sc", 0.8213, 0.4936, 0.6802], ["O", 0.1876, 0.3116, 0.8558], ["O", 0.5162, 0.7781, 0.7812], ["Er", 0.0024, 0.3369, 0.6887], ["O", 0.833, 0.1731, 0.9597], ["Er", 0.4999, 0.1334, 0.8699], ["O", 0.8488, 0.4854, 0.8974], ["O", 0.3358, 0.6747, 0.6602], ["Sc", 0.0035, 0.6656, 0.9263], ["O", 0.3236, 0.1616, 0.6565], ["O", 0.4194, 0.2306, 0.9019], ["O", 0.3472, 0.1048, 0.8377], ["Er", 0.155, 0.7025, 0.6911], ["O", 0.2977, 0.6117, 0.8456], ["Er", 0.1676, 0.2339, 0.7462], ["O", 0.6679, 0.9962, 0.7092], ["Sc", 0.8485, 0.0082, 0.6861], ["O", 0.1752, 0.7809, 0.832], ["Sc", 0.758, 0.6161, 0.8762], ["Sc", 0.9871, 0.1631, 0.94], ["Er", 0.3364, 0.649, 0.7479], ["O", 0.9122, 0.7556, 0.9013], ["O", 0.4366, 0.4197, 0.8218], ["O", 0.1516, 0.9067, 0.7125], ["Sc", 0.7005, 0.9965, 0.887], ["O", 0.8104, 0.8427, 0.7158], ["O", 0.3645, 0.6645, 0.9591], ["Er", 0.1264, 0.4577, 0.8726], ["O", 0.0109, 0.3122, 0.9095], ["O", 0.811, 0.6443, 0.6573], ["Er", 0.811, 0.4566, 0.7471], ["O", 0.9947, 0.5035, 0.9559], ["O", 0.6702, 0.2261, 0.8246], ["O", 0.5977, 0.3711, 0.8586], ["O", 0.8649, 0.0087, 0.9081], ["O", 0.5164, 0.9977, 0.6588], ["Er", 0.0207, 0.1038, 0.8702], ["Er", 0.6689, 0.6676, 0.6867], ["O", 0.0829, 0.2458, 0.7901], ["Sc", 0.3268, 0.4968, 0.6835], ["O", 0.3734, 0.2219, 0.7625], ["O", 0.1635, 0.8382, 0.6556], ["O", 0.1668, 0.8456, 0.9521], ["Sc", 0.4946, 0.8383, 0.6852], ["O", 0.6979, 0.1783, 0.8915], ["Er", 0.4877, 0.2636, 0.8074], ["O", 0.9217, 0.6498, 0.7753], ["Er", 0.9762, 0.0219, 0.7972], ["O", 0.2177, 0.6157, 0.788], ["Er", 0.7395, 0.6227, 0.8045], ["O", 0.4897, 0.4936, 0.9599], ["O", 0.3535, 0.1713, 0.9582], ["Er", 0.4148, 0.3996, 0.8719], ["O", 0.9894, 0.9926, 0.658], ["Sc", 0.3459, 0.8091, 0.8097], ["O", 0.8684, 0.684, 0.9578], ["O", 0.8336, 0.1643, 0.6605], ["Er", 0.2597, 0.4398, 0.8098], ["Er", 0.9604, 0.8101, 0.7415], ["O", 0.6447, 0.4775, 0.7107], ["O", 0.536, 0.8154, 0.9008], ["Sc", 0.3579, 0.7669, 0.879], ["Sc", 0.6511, 0.1563, 0.6872], ["O", 0.8496, 0.5711, 0.8371], ["O", 0.0898, 0.0168, 0.7599], ["O", 0.4937, 0.6678, 0.7113], ["O", 0.6937, 0.7109, 0.843], ["Sc", 0.1806, 0.9392, 0.8553], ["O", 0.6786, 0.8028, 0.9563], ["O", 0.9982, 0.0023, 0.9597], ["O", 0.4941, 0.1656, 0.7087], ["O", 0.814, 0.3337, 0.7073], ["Sc", 0.1584, 0.9955, 0.6743], ["Sc", 0.7848, 0.3804, 0.857], ["O", 0.9981, 0.1629, 0.7123], ["O", 0.8032, 0.815, 0.7789], ["O", 0.6358, 0.442, 0.7747], ["O", 0.1369, 0.0324, 0.8947], ["Sc", 0.5086, 0.651, 0.9298], ["Er", 0.1862, 0.5044, 0.9375], ["O", 0.4988, 0.9024, 0.8454], ["O", 0.3418, 0.3385, 0.7093], ["O", 0.1825, 0.5145, 0.711]]}, "definitions": "The barrier for holes is the channel's valence edge less the insulator's, and that for electrons is the insulator's conduction edge less the channel's. By our own rule, the glass's valence edge passes over one filled level for every 20 anions, which in oxides usually puts it 0.2 to 0.7 eV under the highest, and with nitrogen can put it further. Its conduction edge passes over up to as many empty levels that are spread over fewer than ten atoms.", "run_times": ["r²SCAN and HSE06 on the channel's crystal in our DFT code (4 atoms): 11 s on 16 vCPUs (Intel Xeon).", "melt, quench and vibrations of the glass with PET-MAD, 6 runs (100 atoms): 2,528 to 2,619 s each on 4 vCPUs (AMD EPYC).", "r²SCAN relaxation of the glass in our DFT code, 6 runs (100 atoms): 196 to 622 s each on 16 vCPUs (Intel Xeon).", "levels of the glass in our DFT code, once with HSE06 and twice with dielectric-dependent PBE0, 6 runs (100 atoms): 238 to 430 s each on 16 vCPUs (AMD EPYC, Intel Xeon).", "melt and quench of the insulator on the channel with PET-MAD, 10 runs (282 atoms): 744 to 2,513 s each on 16 vCPUs (AMD EPYC, Intel Xeon).", "r²SCAN relaxation of the stack in our DFT code, 10 runs (372 atoms): 472 to 1,473 s each on 16 vCPUs (AMD EPYC, Intel Xeon)."]}